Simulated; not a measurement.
{"formula": "LaPtAs", "space_group": "P6_3/mmc", "property": "electric field gradients and quadrupole couplings", "method": {"name": "r²SCAN", "program": "dft", "known_error": "In our tests on 74 crystals, 83 quadrupole couplings of various elements lay typically 10% from the measured ones, and within 25% four times in five, though small ones can be far off."}, "notes": ["The gradients are for atoms at rest. Vzz is the tensor's principal value of largest size. A coupling is the size of eQVzz/h, for the isotope's tabulated quadrupole moment Q (Stone, IAEA, INDC(NDS)-0833, 2021). A site's number counts its element's sites in the structure's order.", "Spin–orbit coupling is left out, which can move the gradients at and beside Pt. In our tests it moved some heavy elements' by next to nothing, and Bi's in Bi₂Se₃ by over half."], "caution": "Some of these results are doubtful; see the notes after them.", "values": {"sites": {"La1": {"Vzz_1e21_V_per_m2": -0.03}, "La2": {"Vzz_1e21_V_per_m2": -2.15, "asymmetry": 0.0, "isotope": "139La", "quadrupole_coupling_size_MHz": 10.7, "highest_NQR_line_MHz": 2.3}, "Pt": {"Vzz_1e21_V_per_m2": null}, "As": {"Vzz_1e21_V_per_m2": -13.1, "asymmetry": 0.0, "Vzz_axis": "along c", "isotope": "75As", "quadrupole_coupling_size_MHz": 98.3, "highest_NQR_line_MHz": 49.1}}}, "structure": {"cell": {"a": 4.376, "c": 16.307}, "sites": [["La", "2a", 0, 0, 0], ["La", "2b", 0, 0, 0.25], ["Pt", "4f", "1/3", "2/3", 0.1289], ["As", "4f", "1/3", "2/3", 0.6214]], "relaxed_in": "r²SCAN", "starting_structure": "a calculated one from the Alexandria database"}, "ground_state": {"method": "r²SCAN", "program": "dft", "energy_above_hull_meV_per_atom": 0, "magnetic_order": "none"}, "notes_on_the_results": {"notes": ["In 10²¹ V/m², Vzz comes out as +42.8 (asymmetry 0.00) at Pt. That isn't given as a value, since it's what is left of large parts that cancel, on which our codes have disagreed.", "By Löwdin's projections, As's p orbital along the axis of Vzz holds 1.40 electrons, and the two across it 1.22 each on average. These counts move charge from anions to cations, so they compare only between sites with like neighbours, and to about 0.03 electron. In our tests an imbalance of under 0.2 electron followed the gradient poorly.", "At La1 and La2, a coarser mesh of k-points may change the gradient by up to a quarter, or by 0.04 × 10²¹ V/m² where it is small.", "At La1 the asymmetry comes out as 0.00, and 139La's coupling and highest NQR line as 0.141 and 0.03 MHz. Only Vzz is given as a value, and it shows only that the gradient is near zero, since in a metal so small a one may be mostly the k-mesh's noise."]}, "run_times": {"this_property": ["r²SCAN single point with electric field gradients (12 atoms, 900 k-points): 11 s on 16 vCPUs (AMD EPYC).", "r²SCAN single point with electric field gradients (12 atoms, 363 k-points): 11 s on 4 vCPUs (AMD EPYC).", "r²SCAN single point (12 atoms, 363 k-points): 15 s on 4 vCPUs (AMD EPYC).", "Together these used 4.7 vCPU-minutes."]}}